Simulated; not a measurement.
{"series": "Asymmetric high-angle grain boundaries in CuAl2 (θ phase)", "what_changes": "the misorientation and the plane, drawn at random from those that fit a small cell, and not from a real film's", "about": "These values are gathered from the members' own records, and the series may have further members that aren't given here. A pair of members is compared in the methods that have both. The methods disagree on it if two put it in opposite orders, each by more than any stated margin, and it's otherwise too close to tell if one is within that margin. Signs are counted likewise. A percentage is null where the mean size is within the margin. Agreement between methods doesn't show that they're right.", "quantities": [{"quantity": "the specific resistance at 300 K, in fΩ m²", "methods_and_checks": ["Plane-wave DFT, of one flat boundary in a small repeat, which r²SCAN relaxed from learned potentials' proposals. A resistance is from the Landauer transmission, and leaves out the perfect crystals' ballistic one. We found no usable measurement of the resistance of a boundary or fault in such a compound. On elemental metals' clean boundaries this method missed its lab check, as in earlier studies, since real polycrystals resisted up to several times as much. These energies haven't been compared with measurements."], "members": [{"member": "asymmetric 28° boundary (-5 5 -6)/(-1 1 -4)", "note": "In r²SCAN and PBEsol: a crystal's potential in the slab strays from its bulk's by over 0.15 eV somewhere, so the slab may be too short.", "r²SCAN": 1.21, "PBEsol": 1.16, "LAK": 1.27}, {"member": "asymmetric 31° boundary (-5 -3 4)/(-3 2 1)", "r²SCAN": 0.999, "PBEsol": 0.932, "LAK": 1.03}, {"member": "asymmetric 32° boundary (-3 -2 3)/(-1 -3 8)", "note": "Atoms in the middle between the two boundaries lie up to 0.2 Å from the crystal's sites, so the junction is strained where it meets the perfect crystals, and a longer cell may give other values. In r²SCAN and PBEsol: a crystal's potential in the slab strays from its bulk's by over 0.15 eV somewhere, so the slab may be too short.", "r²SCAN": 1.0, "PBEsol": 0.938, "LAK": 1.05}, {"member": "asymmetric 33° boundary (-7 7 -2)/(-5 5 -6)", "note": "The disturbed atoms spread over 11 Å, which leaves on average only 5 Å of undisturbed crystal between one boundary and the next, so thicker grains may give other values. In r²SCAN another form, within 0.05 J/m² of this one, resists 6% less.", "r²SCAN": 1.41, "PBEsol": 1.35, "LAK": 1.47}, {"member": "asymmetric 37° boundary (-4 -3 5)/(-1 0 1)", "note": "Fewer than two of the independent searches ended on a form that r²SCAN puts within 0.03 J/m² of this one, so a lower one may well exist. On the relaxation's coarser mesh, r²SCAN's energy is 6% lower. In r²SCAN another form, within 0.02 J/m² of this one, resists 9% less.", "r²SCAN": 0.637, "PBEsol": 0.59, "LAK": 0.666}, {"member": "asymmetric 43° boundary (-5 -3 4)/(0 -1 3)", "r²SCAN": 0.884, "PBEsol": 0.822, "LAK": 0.918}, {"member": "asymmetric 45° boundary (-2 0 1)/(-9 1 2)", "r²SCAN": 0.925, "PBEsol": 0.859, "LAK": 0.957}, {"member": "asymmetric 47° boundary (1 -1 0)/(-1 -5 2)", "r²SCAN": 1.09, "PBEsol": 1.03, "LAK": 1.13}, {"member": "asymmetric 52° boundary (-8 -3 1)/(4 1 1)", "r²SCAN": 1.07, "PBEsol": 0.999, "LAK": 1.1}, {"member": "asymmetric 54° boundary (-10 -3 -1)/(9 4 -3)", "note": "In r²SCAN: a crystal's potential in the slab strays from its bulk's by over 0.15 eV somewhere, so the slab may be too short.", "r²SCAN": 1.02, "PBEsol": 0.964, "LAK": 1.05}, {"member": "asymmetric 56° boundary (-7 -3 2)/(-3 -1 6)", "r²SCAN": 0.883, "PBEsol": 0.816, "LAK": 0.919}, {"member": "asymmetric 60° boundary (-3 3 -4)/(0 3 -1)", "r²SCAN": 0.541, "PBEsol": 0.48, "LAK": 0.567}, {"member": "asymmetric 61° boundary (-5 5 -2)/(-1 1 1)", "r²SCAN": 0.49, "PBEsol": 0.434, "LAK": 0.503}, {"member": "asymmetric 69° boundary (-7 -1 -4)/(-1 -2 3)", "note": "Fewer than two of the independent searches ended on a form that r²SCAN puts within 0.03 J/m² of this one, so a lower one may well exist.", "r²SCAN": 0.847, "PBEsol": 0.779, "LAK": 0.878}, {"member": "asymmetric 78° boundary (-7 -4 5)/(-8 -1 -5)", "r²SCAN": 0.947, "PBEsol": 0.881, "LAK": 0.982}, {"member": "asymmetric 82° boundary (-5 5 -6)/(2 1 -1)", "r²SCAN": 0.688, "PBEsol": 0.6, "LAK": 0.726}, {"member": "asymmetric 83° boundary (-7 -3 2)/(1 -3 2)", "note": "In r²SCAN another form, within 0.02 J/m² of this one, resists 8% more.", "r²SCAN": 0.757, "PBEsol": 0.689, "LAK": 0.784}, {"member": "asymmetric 90° boundary (-7 -4 5)/(1 -2 1)", "r²SCAN": 0.854, "PBEsol": 0.78, "LAK": 0.888}], "agreement": {"margin": 0.04, "all methods": {"on_each_member's_sign": {"agree": 18, "disagree": 0}, "on_each_pair's_order": {"agree": 138, "disagree": 0, "too_close_to_tell": 15}}, "PBEsol against r²SCAN": {"on_each_member's_sign": {"agree": 18, "disagree": 0}, "on_each_pair's_order": {"agree": 139, "disagree": 0, "too_close_to_tell": 14}, "mean_difference": -0.0638, "mean_absolute_difference_as_percent_of_the_mean_size": 7.1, "mean_absolute_difference_in_changes_between_members_as_percent_of_their_mean_size": 3.9}, "LAK against r²SCAN": {"on_each_member's_sign": {"agree": 18, "disagree": 0}, "on_each_pair's_order": {"agree": 140, "disagree": 0, "too_close_to_tell": 13}, "mean_difference": 0.0353, "mean_absolute_difference_as_percent_of_the_mean_size": 3.9, "mean_absolute_difference_in_changes_between_members_as_percent_of_their_mean_size": 4.7}}}, {"quantity": "the energy, in J/m²", "methods_and_checks": ["Plane-wave DFT, of one flat boundary in a small repeat, which r²SCAN relaxed from learned potentials' proposals. A resistance is from the Landauer transmission, and leaves out the perfect crystals' ballistic one. We found no usable measurement of the resistance of a boundary or fault in such a compound. On elemental metals' clean boundaries this method missed its lab check, as in earlier studies, since real polycrystals resisted up to several times as much. These energies haven't been compared with measurements."], "members": [{"member": "asymmetric 28° boundary (-5 5 -6)/(-1 1 -4)", "note": "In r²SCAN and PBEsol: a crystal's potential in the slab strays from its bulk's by over 0.15 eV somewhere, so the slab may be too short.", "r²SCAN": 0.33, "PBEsol": 0.36, "RPBE": 0.29}, {"member": "asymmetric 31° boundary (-5 -3 4)/(-3 2 1)", "r²SCAN": 0.5, "PBEsol": 0.51, "RPBE": 0.43}, {"member": "asymmetric 32° boundary (-3 -2 3)/(-1 -3 8)", "note": "Atoms in the middle between the two boundaries lie up to 0.2 Å from the crystal's sites, so the junction is strained where it meets the perfect crystals, and a longer cell may give other values. In r²SCAN and PBEsol: a crystal's potential in the slab strays from its bulk's by over 0.15 eV somewhere, so the slab may be too short.", "r²SCAN": 0.44, "PBEsol": 0.47, "RPBE": 0.38}, {"member": "asymmetric 33° boundary (-7 7 -2)/(-5 5 -6)", "note": "The disturbed atoms spread over 11 Å, which leaves on average only 5 Å of undisturbed crystal between one boundary and the next, so thicker grains may give other values. In r²SCAN another form, within 0.05 J/m² of this one, resists 6% less.", "r²SCAN": 0.52, "PBEsol": 0.56, "RPBE": 0.46}, {"member": "asymmetric 37° boundary (-4 -3 5)/(-1 0 1)", "note": "Fewer than two of the independent searches ended on a form that r²SCAN puts within 0.03 J/m² of this one, so a lower one may well exist. On the relaxation's coarser mesh, r²SCAN's energy is 6% lower. In r²SCAN another form, within 0.02 J/m² of this one, resists 9% less.", "r²SCAN": 0.39, "PBEsol": 0.43, "RPBE": 0.35}, {"member": "asymmetric 43° boundary (-5 -3 4)/(0 -1 3)", "r²SCAN": 0.46, "PBEsol": 0.48, "RPBE": 0.4}, {"member": "asymmetric 45° boundary (-2 0 1)/(-9 1 2)", "r²SCAN": 0.48, "PBEsol": 0.49, "RPBE": 0.41}, {"member": "asymmetric 47° boundary (1 -1 0)/(-1 -5 2)", "r²SCAN": 0.44, "PBEsol": 0.5, "RPBE": 0.4}, {"member": "asymmetric 52° boundary (-8 -3 1)/(4 1 1)", "r²SCAN": 0.58, "PBEsol": 0.6, "RPBE": 0.5}, {"member": "asymmetric 54° boundary (-10 -3 -1)/(9 4 -3)", "note": "In r²SCAN: a crystal's potential in the slab strays from its bulk's by over 0.15 eV somewhere, so the slab may be too short.", "r²SCAN": 0.55, "PBEsol": 0.57, "RPBE": 0.48}, {"member": "asymmetric 56° boundary (-7 -3 2)/(-3 -1 6)", "r²SCAN": 0.42, "PBEsol": 0.46, "RPBE": 0.36}, {"member": "asymmetric 60° boundary (-3 3 -4)/(0 3 -1)", "r²SCAN": 0.29, "PBEsol": 0.3, "RPBE": 0.25}, {"member": "asymmetric 61° boundary (-5 5 -2)/(-1 1 1)", "r²SCAN": 0.24, "PBEsol": 0.24, "RPBE": 0.2}, {"member": "asymmetric 69° boundary (-7 -1 -4)/(-1 -2 3)", "note": "Fewer than two of the independent searches ended on a form that r²SCAN puts within 0.03 J/m² of this one, so a lower one may well exist.", "r²SCAN": 0.43, "PBEsol": 0.46, "RPBE": 0.38}, {"member": "asymmetric 78° boundary (-7 -4 5)/(-8 -1 -5)", "r²SCAN": 0.5, "PBEsol": 0.55, "RPBE": 0.44}, {"member": "asymmetric 82° boundary (-5 5 -6)/(2 1 -1)", "r²SCAN": 0.29, "PBEsol": 0.32, "RPBE": 0.26}, {"member": "asymmetric 83° boundary (-7 -3 2)/(1 -3 2)", "note": "In r²SCAN another form, within 0.02 J/m² of this one, resists 8% more.", "r²SCAN": 0.33, "PBEsol": 0.35, "RPBE": 0.29}, {"member": "asymmetric 90° boundary (-7 -4 5)/(1 -2 1)", "r²SCAN": 0.44, "PBEsol": 0.47, "RPBE": 0.39}], "agreement": {"margin": 0.03, "all methods": {"on_each_member's_sign": {"agree": 18, "disagree": 0}, "on_each_pair's_order": {"agree": 115, "disagree": 0, "too_close_to_tell": 38}}, "PBEsol against r²SCAN": {"on_each_member's_sign": {"agree": 18, "disagree": 0}, "on_each_pair's_order": {"agree": 117, "disagree": 0, "too_close_to_tell": 36}, "mean_difference": 0.0272, "mean_absolute_difference_as_percent_of_the_mean_size": 6.4, "mean_absolute_difference_in_changes_between_members_as_percent_of_their_mean_size": 15.8}, "RPBE against r²SCAN": {"on_each_member's_sign": {"agree": 18, "disagree": 0}, "on_each_pair's_order": {"agree": 118, "disagree": 0, "too_close_to_tell": 35}, "mean_difference": -0.0533, "mean_absolute_difference_as_percent_of_the_mean_size": 12.6, "mean_absolute_difference_in_changes_between_members_as_percent_of_their_mean_size": 14.6}}}]}